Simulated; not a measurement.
{"formula": "Tl2VBr5", "space_group": "Cmcm", "property": "magnetic ordering temperature, exchange couplings and magnons", "method": {"name": "r²SCAN+U+rVV10 (U = 1 eV on V) fit to collinear orders' energies, with a classical Monte Carlo", "program": "The DFT code and UppASD 6.0.2", "known_error": "On oxides and fluorides with a U it was mostly too low, and came within a quarter of the measured ordering temperature for 7 of 9 in our first test but only 1 of 11 in a second, where it gave 0.1 to 2 times the measured one, and it was far too high for a ferromagnetic iodide."}, "notes": ["The couplings are from the energies of collinear orders, with the relaxed crystal held. 12 runs were made, in cells of up to 32 atoms. The k-meshes have 12 to 24 points.", "The Curie–Weiss temperature is much rougher than an ordering temperature, and can have the wrong sign where couplings compete.", "A coupling's neighbours are the number of such pairs that an atom of its first site has, on average.", "With the same couplings, quantum spins S would have mean-field and Curie–Weiss temperatures (S + 1)/S times as large as these classical ones.", "With a U the couplings and magnons may still be too strong. Classical spins order too low, which can hide that in the temperature.", "The values leave out spin–orbit coupling.", "The remaining notes are on the crystal's structure and ground state.", "In our tests on five chlorides and bromides, the gap in r²SCAN with a U was up to 1.5 eV too narrow.", "r²SCAN+U+rVV10 can choose the wrong magnetic order, or give one to a crystal that really has none."], "caution": "Some of these results are doubtful; see the notes after them.", "values": {"neel_temperature_K": 5.5, "mean_field_temperature_K": 7.7, "curie_weiss_temperature_K": -0.81, "model_keeps_the_order": true, "magnon_bandwidth_meV": 2.7, "mean_spins_with_what_they_induce_μB": {"V": 2.0}, "chief_couplings": [{"pair": "V–V", "distance_Å": 5.02, "neighbours": 2, "spins": "opposed", "J_meV": -0.55}, {"pair": "V–V", "distance_Å": 8.82, "neighbours": 8, "spins": "parallel", "J_meV": 0.11}]}, "structure": {"cell": {"a": 11.432, "b": 8.936, "c": 10.033}, "sites": [["Tl", "8g", 0.2294, 0.247, 0.25], ["V", "4a", 0, 0, 0], ["Br", "4c", 0, 0.9144, 0.25], ["Br", "8e", 0.2225, 0, 0], ["Br", "8f", 0, 0.2739, 0.055]], "relaxed_in": "r²SCAN+U+rVV10 (U = 1 eV on V)", "starting_structure": "a calculated one, made by putting other elements into a structure from the Materials Project or the Crystallography Open Database and relaxing it with the learned potential PET-OMat"}, "ground_state": {"method": "r²SCAN+U+rVV10", "program": "dft", "energy_above_hull_meV_per_atom": 27, "magnetic_order": "antiferromagnetic"}, "notes_on_the_results": {"notes": ["They are fitted to E = −Σ J e·e over pairs of unit vectors, so a positive J favours parallel spins. There are 4 couplings, out to 8.9 Å, which take in those of longer bonds. Of the couplings, 2 are too small to tell from none, and taken as none. The fit misses the energies by 0.12 meV per spin, where those energies span 2.0 meV per spin. So large a misfit could hide weak couplings that matter, so the results are rough.", "All of one atom's couplings add up to: V +2.00 meV. In such a sum each counts as positive where it favours this order. In the model, parallel spins lie 1.1 meV per spin above this order, with the structure held.", "In the model this order is stable against every small turn, so no spiral, canting or other order lies lower.", "The order's stiffness depends on distant couplings, which stand in for all longer ones, so the Monte Carlo's figure is rough.", "The magnons are from linear spin-wave theory without anisotropy, and long waves travel at 1.1 km/s in the fastest direction and 0.67 in the slowest. But the long waves depend too much on distant couplings for that to be given as a value."]}, "run_times": {"this_property": ["r²SCAN+U+rVV10 single point, 11 runs (spin-polarised): from 16 s (16 atoms, 24 k-points) to 38 s (32 atoms, 12 k-points) on 16 vCPUs, summing to 4.9 min.", "r²SCAN+U+rVV10 single point (16 atoms, 24 k-points, spin-polarised): 55 s on 4 vCPUs (Intel Xeon).", "UppASD, classical Heisenberg Monte Carlo temperature scan with the model's ground state and spin waves (4 spins and 20 couplings per cell, supercells of some thousands of spins): 14 s on 16 vCPUs (Intel Xeon).", "Together these used 85 vCPU-minutes."]}}